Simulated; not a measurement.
{"formula": "BaSr2CaSb2O", "space_group": "I4mm", "property": "Seebeck coefficient against doping and temperature", "of": {"carriers": "holes"}, "method": {"name": "Boltzmann equation at a constant relaxation time, on r²SCAN's bands with spin–orbit coupling and without rVV10", "program": "The DFT code and BoltzTraP2 26.3.1", "known_error": "In our only tests with gaps over 1 eV in r²SCAN, on three oxides and TiCoSb, whose gaps reach 2.2 eV, it fell short of all 14 measured coefficients, typically by a third. Our checks add no k-points between the lines that a note describes, so a value can occasionally be off by several times what they show, above all where many bands cross near an edge, as in a supercell."}, "notes": ["Each mass is that of one parabolic band with as many holes and the same conductivity or Seebeck coefficient.", "While one sign of carrier conducts, the coefficient depends on how the relaxation time changes with energy, and not on its length. The second set of values has scattering in proportion to the density of states, which in doped crystals missed measurements by more, nearly always falling short, and sometimes had the wrong sign.", "The highest power factor is sought among the dopings of 10¹⁷ to 10²¹ per cm³ that give the coefficient the carriers' own sign, and leave the Fermi level within 0.5 eV of the gap.", "Doping only moves the Fermi level in the static crystal's bands, which is crude at 10²¹ per cm³. Phonon drag and polarons are left out, and whether the crystal can be so doped or so heated isn't calculated.", "The remaining notes are on the crystal's structure and ground state.", "The gap in r²SCAN+rVV10 is typically 20 to 30% too narrow, by our tests.", "With spin–orbit coupling a gap in r²SCAN+rVV10 is usually too narrow, so it needn't be nearer the real one than the gap without."], "caution": "Some of these results are doubtful; see the notes after them.", "structure": {"cell": {"a": 4.958, "c": 17.539}, "sites": [["Ba", "2a", 0, 0, 0], ["Sr", "4b", 0, 0.5, 0.182], ["Ca", "2a", 0, 0, 0.336], ["Sb", "2a", 0, 0, 0.5421], ["Sb", "2a", 0, 0, 0.8123], ["O", "2a", 0, 0, 0.2039]], "relaxed_in": "r²SCAN+rVV10", "starting_structure": "a calculated one from the Open Quantum Materials Database"}, "values": {"net_doping_per_cm3": [1e+18, 1e+19, 1e+20, 1e+21], "seebeck_coefficient_microvolt_per_K": {"300 K": [427, 236, 76, 26], "600 K": [518, 322, 142, 51], "900 K": [570, 383, 198, 79]}, "seebeck_coefficient_with_scattering_by_density_of_states_microvolt_per_K": {"300 K": [366, 179, 42, -12], "600 K": [459, 263, 85, -20], "900 K": [488, 315, 127, -12]}, "seebeck_coefficient_by_axis_microvolt_per_K": {"a": {"300 K": [428, 236, 76, 26], "600 K": [518, 322, 142, 51], "900 K": [570, 382, 197, 79]}, "c": {"300 K": [371, 176, 72, 19], "600 K": [540, 352, 240, 46], "900 K": [592, 458, 282, 80]}}, "conductivity_over_relaxation_time_1e18_per_ohm_m_s": {"300 K": [0.079, 0.76, 6.0, 26], "600 K": [0.061, 0.6, 5.0, 24], "900 K": [0.047, 0.46, 4.1, 22]}, "conductivity_over_relaxation_time_by_axis_1e18_per_ohm_m_s": {"a": {"300 K": [0.12, 1.1, 8.9, 37], "600 K": [0.09, 0.89, 7.5, 35], "900 K": [0.07, 0.68, 6.1, 32]}, "c": {"300 K": [0.0032, 0.028, 0.094, 3.0], "600 K": [0.0019, 0.019, 0.16, 2.5], "900 K": [0.002, 0.019, 0.19, 2.0]}}, "undoped_seebeck_coefficient_microvolt_per_K": {"600 K": -185, "900 K": -170}, "undoped_seebeck_coefficient_with_scattering_by_density_of_states_microvolt_per_K": {"600 K": -589, "900 K": -429}, "undoped_seebeck_coefficient_by_axis_microvolt_per_K": {"a": {"600 K": -142, "900 K": -143}, "c": {"600 K": -877, "900 K": -590}}, "undoped_conductivity_over_relaxation_time_1e18_per_ohm_m_s": {"600 K": 0.00015, "900 K": 0.0077}, "undoped_conductivity_over_relaxation_time_by_axis_1e18_per_ohm_m_s": {"a": {"600 K": 0.00021, "900 K": 0.011}, "c": {"600 K": 2.6e-05, "900 K": 0.0014}}, "undoped_carriers_of_each_sign_per_cm3": {"600 K": 980000000000000.0, "900 K": 6e+16}, "fermi_level_below_the_valence_band_top_eV": {"300 K": [-0.06, 0.0, 0.11, 0.37], "600 K": [-0.19, -0.07, 0.08, 0.35], "900 K": [-0.35, -0.17, 0.03, 0.32]}, "conductivity_mass_in_electron_masses": {"300 K": [0.36, 0.37, 0.47, 1.1], "600 K": [0.46, 0.47, 0.56, 1.2], "900 K": [0.6, 0.61, 0.69, 1.3]}, "seebeck_mass_in_electron_masses": {"300 K": [0.6, 0.6, 0.57, 0.87], "600 K": [0.61, 0.61, 0.61, 0.85], "900 K": [0.65, 0.66, 0.68, 0.91]}, "highest_power_factor_over_relaxation_time_1e10_W_per_m_K2_s": {"300 K": 5.0, "600 K": 10, "900 K": 17}, "doping_at_that_power_factor_per_cm3": {"300 K": 3e+19, "600 K": 7e+19, "900 K": 2e+20}, "seebeck_coefficient_at_that_power_factor_microvolt_per_K": {"300 K": 157, "600 K": 164, "900 K": 156}, "gap_of_these_bands_eV": 1.04}, "ground_state": {"method": "r²SCAN+rVV10", "program": "dft", "energy_above_hull_meV_per_atom": 80, "magnetic_order": "none"}, "notes_on_the_results": {"notes": ["The undoped crystal's own electrons and holes change the coefficient by 10 μV/K or more up to 10¹⁸ per cm³ at 900 K, and the second set's often at heavier doping and lower temperature too. Those values hang on the gap, and on giving electrons and holes the same relaxation time. r²SCAN usually makes a gap too narrow. HSE06 gives these bands a gap of 1.27 eV.", "The bands have a gap of 1.04 eV, against a gap of 1.23 eV without spin–orbit coupling.", "Within 0.3 eV of their top, the valence bands have maxima at the zone-boundary point k = (0, 0, 1) (one valley) and at Γ (one valley, 0.20 eV lower). Here k is in the reciprocal axes of the conventional cell. Valleys with a barrier of under 15 meV between them count as one. Where two bands cross, the interpolation can make the crossing look like a valley.", "The sums count the calculated bands' states within 1.2 eV of the band edges, with BoltzTraP2's limit on the Fermi function's argument (fd._FD_XMAX) set to 60. For the second set, our script finds the mean squared velocity at each energy in bins of 0.005 meV, on up to eight randomly shifted k-meshes.", "BoltzTraP2 interpolated the bands from 162 k-points that symmetry leaves distinct, and misses further points near the edges by about 1 meV. The crystal's lattice planes lie up to 8.8 Å apart, so each k-point near a band edge was put on a line of 12 across the zone, at right angles to those planes. As a check, the sums were repeated with lines of half as many, and with a Fourier series that is smoother from one line to the next, each time with other random shifts. That changes the given tables of Seebeck coefficients and conductivities by 3% or less, with a coefficient's size taken as at least 86 μV/K and at most 500.", "The undoped values hang on the gap, and the coefficient above all on the assumption that electrons and holes have the same relaxation time. At 600 and 900 K they hold only for a perfect crystal, since a real one's defects can outnumber so few carriers. At 300 K so few carriers cross the gap that they aren't given.", "The values without an axis are for grains of all orientations side by side. It can conduct under 5% as well along c as it does at best, so the coefficient there is of little use, and a few carriers of the other sign can set it."]}, "run_times": {"this_property": ["r²SCAN single point, 2 runs (7 atoms): 9 s (75 k-points) and 12 s (243 k-points) on 4 vCPUs (AMD EPYC).", "r²SCAN single point with band energies, 6 runs (7 atoms, 75 k-points): from 7 s (bands at 6 k-points) to 14 s (bands at 50 k-points) on 4 vCPUs (AMD EPYC), summing to 57 s.", "r²SCAN+SOC single point with band energies, 3 runs (7 atoms, 75 k-points): from 16 s (bands at 28 k-points) to 34 s (bands at 30 k-points) on 16 vCPUs (Intel Xeon), summing to 75 s.", "r²SCAN+SOC single point with band energies (7 atoms, 75 k-points, bands at 91 k-points): 77 s on 4 vCPUs (Intel Xeon).", "BoltzTraP2, band interpolation and Boltzmann transport, 3 runs (7 atoms, 18 bands): from 18 s (108 irreducible k-points) to 21 s (162 irreducible k-points) on 4 vCPUs (AMD EPYC), summing to 58 s.", "BoltzTraP2, band interpolation and search for valleys (7 atoms, 18 bands, 77 irreducible k-points): 4 s on 4 vCPUs (Intel Xeon).", "Together these used 34 vCPU-minutes."]}}